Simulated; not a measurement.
{"formula": "Y2RuIrGa", "space_group": "Imm2", "property": "surface energy and work function", "of": {"face": "(1 1 0)", "terminations": ["Ga, with Y at 0.74 Å beneath it as cut", "Y, with RuIr at 1.08 Å beneath it as cut"]}, "method": {"name": "r²SCAN on a slab", "program": "dft", "known_error": "In our r²SCAN tests, work functions were 0.2 eV too low on average and up to 0.7 (37 faces of 16 crystals), and five elements' mean surface energies within 21% of measurement; compounds' are untested."}, "notes": ["The surface stress is rough: in our test on one face of a metal, it went from 0.8 to 1.9 N/m with the mesh and the thickness.", "The cut breaks 14.6 Y–Ga (3.22 to 3.42 Å), 11.0 Y–Y (3.44 to 3.64 Å), 7.3 Y–Ir (2.98 Å), 7.3 Y–Ru (2.99 Å), 3.7 Ir–Ga (2.59 Å) and 3.7 Ru–Ga (2.54 Å) bonds per nm², for the two new faces together.", "The slab's two sides differ, so its energy and stress are their means, and any pair of numbers is in the order of the terminations.", "The slab is bare and stoichiometric. A learned potential (PET-OMat) chose its cut and starting positions, from which r²SCAN relaxed it, with its middle held. A reconstruction may have been missed, and no other thickness was tried.", "The values leave out spin–orbit coupling."], "structure": {"cell": {"a": 4.057, "b": 8.454, "c": 5.833}, "sites": [["Y", "4d", 0, 0.2964, 0], ["Ru", "2a", 0, 0, 0.2679], ["Ir", "2a", 0, 0, 0.7301], ["Ga", "2b", 0, 0.5, 0.5065]], "relaxed_in": "r²SCAN", "starting_structure": "a calculated one from the Open Quantum Materials Database", "slab": {"atoms": 20, "thickness_A": 14.6, "surface_cell": {"a": 5.52, "b": 5.52, "gamma": 116.2}}}, "values": {"mean_surface_energy_J_per_m2": 1.5, "work_function_eV": [3.53, 2.59], "mean_tensile_surface_stress_averaged_over_directions_N_per_m": 2.4, "outer_atoms_move_out_from_slab_middle_A": [{"Ga": -0.19}, {"Y": -0.04}]}, "ground_state": {"method": "r²SCAN", "program": "dft", "energy_above_hull_meV_per_atom": 0, "magnetic_order": "none"}, "notes_on_the_results": {"notes": ["Another cut of this face gives 1.48 J/m²."]}, "run_times": {"this_property": ["The learned potential PET-OMat, first guess at the structure, which DFT may not use (5 atoms): 9 s on 4 vCPUs (AMD EPYC).", "The learned potential PET-OMat, screening and relaxations of candidate slabs, 3 runs (at most 112 atoms): from 27 s (1 face) to 2.2 min (12 faces) on 16 vCPUs, summing to 3.2 min.", "r²SCAN relaxation in a fixed cell, 5 runs (cell with vacuum, 6 steps): from 30 s (20 atoms, 63 k-points) to 1.7 min (40 atoms, 28 k-points) on 16 vCPUs (AMD EPYC), summing to 5.0 min.", "r²SCAN single point, 8 runs: from 13 s (5 atoms, 14×14×14 k-mesh) to 72 s (30 atoms, 84 k-points, cell with vacuum) on 16 vCPUs, summing to 5.7 min.", "r²SCAN single point, 2 runs (5 atoms): 52 s (1,800 k-points) and 95 s (2,240 k-points) on 4 vCPUs (AMD EPYC).", "Together these used 3.9 vCPU-hours.", "These runs were for 5 cuts of its faces together."]}}